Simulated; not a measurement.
{"formula": "K2BaCdBiSb", "space_group": "Pmc2_1", "property": "orbital make-up of the electronic states", "method": {"name": "r²SCAN+rVV10, with Löwdin's projections of the states", "program": "our DFT code", "known_error": "In our tests on 61 crystals, our DFT code and VASP agreed within 0.05 eV on a centre and 1 point on a share nine times in ten, but another choice of orbitals often changes a share by 10 to 60% of itself, and typically moves a centre by 0.1 eV, or by 0.3 for an early metal's d and 0.7 for a metal's p."}, "notes": ["Our DFT code projects the states on free atoms' orbitals, made orthogonal by Löwdin's method, and our own script averages over energy, so counts and shares are approximate.", "A shell's centre is the mean energy of the middle 80% of its filled states, over all its element's atoms, and its marks are the means around their 10% and 90% points. Its count includes its share of the bonds, so a formally empty shell has one too.", "In our tests against measurement (in arXiv:1505.05245 and arXiv:2007.11150), r²SCAN put the d states of Zn and Cd 1.6 to 3.2 eV too high.", "Energies are from the valence-band top, and states are counted down to −17 eV. A shell may have gaps between its marks, so its centre is a mean and needn't be a level. Weight in a distant band can pull a mark far out, and the centre too.", "The shares of the highest filled and the lowest empty state are means over any states that are degenerate with them. Those within 0.3 eV can differ, since a flatter band nearby can outweigh that state.", "The empty d shell of Ba is projected on for the shares, and not for the counts.", "The d shell of Ba is wide enough to take in part of the neighbours' states, so its weight in the filled states can be too high.", "These states are calculated without spin–orbit coupling, which would split Ba 5p, Bi 6p and Sb 5p, and could mix or swap the make-up of the band edges.", "The remaining notes are on the crystal's structure and ground state.", "Without spin–orbit coupling, the gap in r²SCAN+rVV10 of a compound of Pb, Bi or Po can be far wider than the real one, as it is in PbTe and Bi₂Te₃.", "With spin–orbit coupling a gap in r²SCAN+rVV10 is usually too narrow, so it needn't be nearer the real one than the gap without."], "caution": "Some of these results are doubtful; see the notes after them.", "values": {"filled_shells": {"K 3p": {"electrons_per_atom": 6.0, "centre_eV": -14.97, "lower_mark_eV": -15.3, "upper_mark_eV": -14.7}, "Ba 5p": {"electrons_per_atom": 6.0, "centre_eV": -13.41, "lower_mark_eV": -13.5, "upper_mark_eV": -13.1}, "Cd 4d": {"electrons_per_atom": 10.0, "centre_eV": -8.63, "lower_mark_eV": -8.9, "upper_mark_eV": -8.3}, "Bi 6s": {"electrons_per_atom": 1.8, "centre_eV": -9.97, "lower_mark_eV": -10.2, "upper_mark_eV": -8.2}, "Bi 6p": {"electrons_per_atom": 4.7, "centre_eV": -1.15, "lower_mark_eV": -2.9, "upper_mark_eV": -0.4}, "Sb 5s": {"electrons_per_atom": 1.8, "centre_eV": -8.21, "lower_mark_eV": -9.0, "upper_mark_eV": -6.9}, "Sb 5p": {"electrons_per_atom": 4.8, "centre_eV": -1.24, "lower_mark_eV": -3.0, "upper_mark_eV": -0.5}}, "shares_within_0.3_eV_of_the_valence_band_top_percent": {"Sb 5p": 44, "Bi 6p": 42, "Ba 5d": 7, "Cd 4d": 1, "the rest": 5}, "shares_within_0.3_eV_of_the_conduction_band_bottom_percent": {"Sb 5p": 14, "Bi 6p": 13, "Bi 6s": 10, "Ba 5d": 10, "Sb 5s": 4, "the rest": 49}, "shares_of_the_highest_filled_state_percent": {"Sb 5p": 58, "Bi 6p": 33, "Ba 5d": 3, "Cd 4d": 1, "the rest": 4}, "shares_of_the_lowest_empty_state_percent": {"Bi 6s": 13, "Sb 5p": 12, "Ba 5d": 7, "Sb 5s": 6, "Bi 6p": 5, "the rest": 57}}, "structure": {"cell": {"a": 5.097, "b": 9.946, "c": 8.521}, "sites": [["K", "2a", 0, 0.1651, 0], ["K", "2b", 0.5, 0.0762, 0.3187], ["Ba", "2a", 0, 0.4508, 0.3429], ["Cd", "2b", 0.5, 0.3259, 0.691], ["Bi", "2a", 0, 0.1767, 0.6014], ["Sb", "2b", 0.5, 0.3884, 0.0544]], "relaxed_in": "r²SCAN+rVV10", "starting_structure": "a calculated one from the Open Quantum Materials Database"}, "ground_state": {"method": "r²SCAN+rVV10", "program": "our DFT code", "energy_above_hull_meV_per_atom": 0, "magnetic_order": "none"}, "notes_on_the_results": {"notes": ["The highest energy at which K 3p holds most of the states is −14.67 eV, and the next band begins 1.05 eV above that. The highest energy at which Ba 5p holds most of the states is −13.17 eV, and the next band begins 2.90 eV above that.", "At the conduction-band bottom the band is so light that few k-points lie near it, so the shares within 0.3 eV of it may be off by 10 points.", "The rest of the states lies in shells that aren't named, such as most elements' outer s, or in no orbital, as between the atoms. At the conduction-band bottom it is so large that the named shells are a poor description. Most metals' empty p shells aren't projected on, so their neighbours' counts and shares take in part of that weight."]}, "run_times": {"this_property": ["Our DFT code, r²SCAN+rVV10 single point with density of states, 2 runs (12 atoms, 72 k-points, 462-point k-mesh for the density of states): 43 to 50 s each on 16 vCPUs (AMD EPYC).", "Of these, the runs added for the analysis of the shells (methods run: r²SCAN+rVV10) used 11 vCPU-minutes.", "Of these, the runs added for the analysis of the band edges (methods run: r²SCAN+rVV10) used 13 vCPU-minutes.", "A calculation may also rest on runs that weren't added for it."]}}